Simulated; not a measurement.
{"formula": "TiO2", "space_group": "I4_1/amd", "property": "the optical frequencies, with the atoms that move in each", "method": {"name": "lattice dynamics at Γ, starting from the crystal as relaxed in PBE0", "program": "our DFT code", "run_in": "PBE0", "as_run": ["Our DFT code calculated the vibrations at Γ by perturbation theory in PBE0, for the relaxed crystal."], "in_general": "The harmonic frequencies at the zone centre of the primitive cell are calculated in the ground state's own method and magnetic order, for a metal or an insulator. They leave out the longitudinal shift, anharmonicity and the rest of the zone, so they can't show that a crystal is stable. Against 15 or more crystals' measurements, r²SCAN's and HSE06's highest frequency was typically 2 or 3% off, more if soft. Our DFT code gives the force constants, or VASP the forces on displaced atoms, from which our own scripts take them. The scripts impose the crystal's symmetry and the acoustic sum rule, and find the modes."}, "notes": ["Our DFT code calculated the vibrations at Γ by perturbation theory in PBE0, for the relaxed crystal."], "structure": {"origin_choice": 2, "cell": {"a": 3.76, "c": 9.582}, "sites": [["Ti", "4a", 0, 0.75, 0.125], ["O", "8e", 0, 0.25, 0.0813]], "relaxed_in": "PBE0", "starting_structure": "a measured one from the Crystallography Open Database"}, "values": {"lowest_optical_vibration_at_Γ_in_cm⁻¹": 137, "highest_vibration_at_Γ_without_the_longitudinal_shift_in_cm⁻¹": 640}, "notes_on_the_results": {"notes": ["Optical vibrations at Γ in cm⁻¹, each with the element that has the largest share of its kinetic energy: 137 (×2, 100% Ti), 191 (×2, 100% O), 247 (×2, 61% O), 350 (60% O), 394 (95% Ti), 425 (×2, 99% O), 517 (95% O), 532 (100% O), 565 (100% O), 640 (×2, 100% O). In a polar crystal these are the transverse frequencies.", "Each element's frequency in cm⁻¹, if one of its atoms moved in every primitive cell, all in step, with the other atoms held, as a root mean square over sites and directions: Ti 223 and O 434. That leaves out the forces between an atom and its own copies, the nearest 3.8 Å away, so an atom that moved alone could be far faster. The root mean square of all the frequencies at Γ, with the three acoustic ones as zero, is 377 cm⁻¹."]}, "run_times": {"this_calculation": ["Our DFT code, PBE0 DFPT Γ-point phonons with their ground state (6 atoms, 243 k-points): 6.3 min on 16 vCPUs (AMD EPYC)."]}}